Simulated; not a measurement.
{"formula": "Na2CuO2", "space_group": "Immm", "property": "effective masses", "method": {"name": "r²SCAN without spin–orbit coupling or phonons, as the bare bands' conductivity masses, averaged over each edge's carriers at 300 K", "program": "The DFT code and BoltzTraP2 26.3.1", "known_error": "We have no test on magnets or on bands as narrow as its holes', whose masses depend strongly on the functional, and whose real carriers often hop as small polarons."}, "notes": ["A carrier's mass is the harmonic mean over directions.", "The distance to the next band is the least at one k-point, among the states within 0.1 eV of the edge.", "The masses are averaged over magnetic domains.", "The moments are held in their order, which a real crystal may have lost at 300 K. Another order, even of nearly the same energy, can halve or double a heavy mass.", "The magnetic cell is 4 times as large as the crystal's primitive cell. That folds the bands, so the next band can be the same one, brought from another wavevector.", "The remaining notes are on the crystal's structure and ground state.", "r²SCAN binds monovalent Cu in oxides too weakly against divalent Cu and the metal, by about 0.1 eV for each Cu atom in our test against measurement. So it makes Cu₂O unstable against CuO and Cu, though the real one is stable.", "r²SCAN can choose the wrong magnetic order, or give one to a crystal that really has none."], "caution": "Some of these results are doubtful; see the notes after them.", "structure": {"cell": {"a": 2.941, "b": 4.479, "c": 9.811}, "sites": [["Na", "4i", 0, 0, 0.3127], ["Cu", "2a", 0, 0, 0], ["O", "4j", 0.5, 0, 0.1322]], "relaxed_in": "r²SCAN", "starting_structure": "a calculated one from the Materials Project"}, "values": {"electron_mass_mₑ": 1.8, "electron_masses_by_direction_mₑ": {"along a": 1.5, "along c": 1.7, "along b": 2.3}, "electron_density_of_states_mass_mₑ": 1.3, "effective_density_of_conduction_states_at_300_K_per_cm3": 3.8e+19, "distance_to_the_next_conduction_band_of_its_spin_eV": 0.14, "hole_mass_mₑ": 9.2, "hole_masses_by_direction_mₑ": {"along c": 3.8, "along a": 27, "along b": 37}, "hole_density_of_states_mass_mₑ": 11, "effective_density_of_valence_states_at_300_K_per_cm3": 9.6e+20, "distance_to_the_next_valence_band_of_its_spin_eV": 0.15}, "ground_state": {"method": "r²SCAN", "program": "dft", "energy_above_hull_meV_per_atom": 25, "magnetic_order": "antiferromagnetic"}, "notes_on_the_results": {"notes": ["The gap of these bands, 1.27 eV, is well under HSE06's, 2.40, but HSE06 can overstate the gaps of such compounds, so either may be the nearer.", "The remaining notes are on the crystal's structure and ground state.", "Another structure of this formula, one from the Materials Project in space group Cmc2_1, lies 11 meV per atom below the crystal.", "Without a U, the gap in r²SCAN of a compound with moments on an open d shell can be several times too narrow."]}, "run_times": {"this_property": ["r²SCAN single point with band energies, 6 runs (20 atoms, 256 k-points, spin-polarised): from 14 s (bands at 1 k-point) to 90 s (bands at 320 k-points) on 16 vCPUs, summing to 4.0 min.", "BoltzTraP2, band interpolation and Boltzmann transport (20 atoms, 10 bands, 489 irreducible k-points): 11 s on 4 vCPUs (AMD EPYC).", "Together these used 65 vCPU-minutes."]}}